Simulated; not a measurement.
{"formula": "Sc3Mg4In", "space_group": "Immm", "property": "magnetic ordering temperature, exchange couplings and magnons", "method": {"name": "r²SCAN linear response, with a classical Monte Carlo", "program": "The DFT code and UppASD 6.0.2"}, "notes": ["The spins are turned slightly, with all the electrons free to relax, and the energy is mapped on E = −Σ J e·e over pairs of unit vectors, so a positive J favours parallel spins.", "The model leaves out anisotropy, which can hold a collinear order against a small gain.", "The Curie–Weiss temperature is much rougher than an ordering temperature, and can have the wrong sign where couplings compete.", "A coupling's neighbours are the number of such pairs that an atom of its first site has, on average.", "An element's sites are numbered as they come in the structure.", "The remaining notes are on the crystal's structure and ground state.", "r²SCAN can give a metal moments that are too large, or that the real one lacks, and can choose the wrong order."], "caution": "Some of these results are doubtful; see the notes after them.", "structure": {"cell": {"a": 4.415, "b": 4.688, "c": 17.616}, "sites": [["Sc", "2a", 0, 0, 0], ["Sc", "4j", 0.5, 0, 0.378], ["Mg", "4i", 0, 0, 0.2461], ["Mg", "4j", 0.5, 0, 0.1299], ["In", "2c", 0.5, 0.5, 0]], "relaxed_in": "r²SCAN", "starting_structure": "a calculated one from the Alexandria database"}, "values": {"neel_temperature_K": null, "mean_field_temperature_K": null, "curie_weiss_temperature_K": 140, "model_keeps_the_order": false, "magnon_bandwidth_meV": null, "mean_spins_with_what_they_induce_μB": {"Sc1": 0.66, "Sc2": 0.38}, "chief_couplings": [{"pair": "Sc1–Sc2", "distance_Å": 3.18, "neighbours": 4, "spins": "parallel", "J_meV": 17.1}, {"pair": "Sc1–Sc2", "distance_Å": 5.44, "neighbours": 8, "spins": "opposed", "J_meV": -0.8}, {"pair": "Sc1–Sc1", "distance_Å": 4.42, "neighbours": 2, "spins": "opposed", "J_meV": 2.1}, {"pair": "Sc1–Sc1", "distance_Å": 6.44, "neighbours": 4, "spins": "opposed", "J_meV": -2.5}, {"pair": "Sc2–Sc2", "distance_Å": 4.3, "neighbours": 1, "spins": "parallel", "J_meV": -1.2}, {"pair": "Sc2–Sc2", "distance_Å": 4.69, "neighbours": 2, "spins": "parallel", "J_meV": -2.9}, {"pair": "Sc2–Sc2", "distance_Å": 5.54, "neighbours": 4, "spins": "half opposed", "J_meV": -1.1}]}, "ground_state": {"method": "r²SCAN", "program": "dft", "energy_above_hull_meV_per_atom": 38, "magnetic_order": "antiferromagnetic"}, "notes_on_the_results": {"notes": ["In this calculation it is a metal.", "All of one atom's couplings add up to: Sc1 +79.9, Sc2 +29.6 meV. In such a sum each counts as positive where it favours this order. The model fades them out between 12 and 24 Å, and each sum is of the faded ones, though the chief couplings are given whole. In the model, parallel spins lie 7.0 meV per spin above this order, with the structure held.", "Cooled in UppASD, the model ends in a spiral or canted state, 1.3 meV per spin below this order. That gain is 5.4% of the cooled state's energy. In that state the Sc2–Sc2 pairs at 5.54 Å that are parallel in this order have a mean cosine of −0.50, and the Sc1–Sc2 pairs at 7.02 Å that are parallel in this order have a mean cosine of −0.50.", "In a classical Monte Carlo (UppASD) the cooled state orders at 105 K, against 214 K in mean field. Since that state isn't the collinear order that was calculated, neither of its temperatures is given as a value. Couplings from small turns may not hold so far from the calculated order, so they suggest only that turning some spins would lower it. Moments this small change their size as they turn, which the model leaves out, so the temperatures may be wrong by a factor of two or more.", "The response is on a k-mesh of 270 points, with a smearing of 0.1 eV.", "A metal's distant couplings converge slowly. In our test on 142 metals of up to 16 atoms, by the force theorem, a k-mesh 1.5 times as fine, with the couplings faded out by 36 Å, changed the mean-field temperature by a median 1%. It changed those stiffnesses and magnon speeds that we would give as values by a median 3%, and one in ten by over 14%, and it reversed the order's stability against small turns in 9 of the metals."]}, "run_times": {"this_property": ["r²SCAN single point (16 atoms, 36 k-points, spin-polarised, light settings): 12 s on 4 vCPUs (AMD EPYC).", "r²SCAN single point with exchange couplings (16 atoms, 270 k-points, spin-polarised): 20 min on 16 vCPUs (Intel Xeon).", "UppASD, classical Heisenberg Monte Carlo temperature scan with the model's ground state (6 spins and 2,880 couplings per cell, supercells of some thousands of spins): 12 min on 2 vCPUs (AMD EPYC).", "Together these used 5.8 vCPU-hours."]}}